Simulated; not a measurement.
{"title": "Fe dissolved in NbC", "series": ["Fe in conducting carbides, between the sites", "Fe in conducting carbides, on a metal's site", "Fe in conducting carbides, on a non-metal's site", "Guests in NbC, between the sites", "Guests in NbC, on the C site", "Guests in NbC, on the Nb site"], "method": "Plane-wave PAW DFT in our DFT code, in a neutral periodic cell of the ideal crystal, of fixed size, at 0 K, with no zero-point energy or spin–orbit coupling. The learned potential PET-OMat-S 1.0 proposed starting structures, and gives none of the values. r²SCAN relaxed them with quicker settings: a 2×2×2 k-mesh, a smearing of 0.2 eV, coarser grids, larger cores for a host's late metals, and plane waves that fade out around 390 eV. r²SCAN's energies are single points at those structures, on a 5×5×5 mesh (interpolated from a coarser one) with that cutoff at 510 eV and a search for lower electronic and magnetic states, and are extrapolated from a smearing of 0.1 eV to none. PBEsol, RPBE and optB86b-vdW gave single points on the coarse mesh, with spin only where r²SCAN has moments and with those structures stretched to each one's own lattice, and take r²SCAN's correction for the mesh. As a second code, VASP repeated r²SCAN's single points on the coarse mesh, at 600 eV and with its own PAW datasets, and takes the same correction. It's left out where its run seems to have lost the guest's moment, or didn't converge.", "definitions": "A solution energy is that of putting one guest atom in the crystal, and is positive where that costs energy. The guest comes from body-centred cubic Fe, whose atoms' moments, in μB, are 2.6 in r²SCAN, 2.1 in PBEsol, 2.2 in RPBE and 2.1 in optB86b-vdW. A removed host atom goes to a reservoir at either of two limits. Each is where the host meets that pure element (body-centred cubic Nb; diamond) or, if that comes first, where the other element's vacancies cost nothing. Each method has its own limits, which are named as in r²SCAN. These are outer bounds, which ignore antisites, the host's other compounds and any that the guest would form. A relaxation volume is by how much the defect would swell a free crystal, from the cell's pressure. The strain energy is roughly what that swelling would take off the solution energy, and hasn't been taken off. A route's highest saddle includes the making of any vacancy, and so is its activation energy in equilibrium, along its easiest direction. Routes and sites that aren't listed aren't compared, and may be lower.", "known_errors": "These solution energies haven't been checked against measurements. Interstitials' barriers in compounds haven't been checked against measurements. In compounds, activation energies were on average 51% off the measured ones, and 9 of 10 were too high. That misses our mark for the values. In tests, a final mesh 1.6 times as dense moved 9 solution energies by 0.03 eV on average (0.9% of their size, and 0.06 eV at most). Cells of twice the size moved 15 solution energies by 0.05 eV on average (1.4% of their size, and 0.19 eV at most). VASP in our DFT code's place moved 9 solution energies by 0.01 eV on average (0.3% of their size, and 0.03 eV at most).", "doubts": ["Some of these results are doubtful; see the notes after them."], "host": {"name": "NbC", "structure": "rock salt", "space_group": "Fm-3m (225)", "r²SCAN lattice constants, Å": [4.482, 4.482, 4.482], "r²SCAN bulk modulus, GPa": 311, "supercell": "128 sites, at least 12.68 Å from their images", "formation energy, eV per atom": {"r²SCAN": -0.69, "PBEsol": -0.63, "RPBE": -0.61, "optB86b-vdW": -0.65, "r²SCAN in VASP": -0.69}, "r²SCAN mean Bader charges, e": {"Nb": 1.85, "C": -1.85}, "r²SCAN chemical potentials, in eV from the pure elements'": {"Nb-rich (where C vacancies cost nothing)": {"Nb": -1.32, "C": -0.06}, "C-rich": {"Nb": -1.38, "C": 0.0}}}, "sites": {"on the Nb site": {"solution energy, eV": {"against pure Nb": {"r²SCAN": 3.12, "PBEsol": 3.33, "RPBE": 3.06, "optB86b-vdW": 3.22}, "Nb-rich (where C vacancies cost nothing)": {"r²SCAN": 1.8, "optB86b-vdW": 2.05}, "C-rich": {"r²SCAN": 1.74, "optB86b-vdW": 1.92}}, "agreement": "r²SCAN, PBEsol, RPBE and optB86b-vdW put its value against pure Nb from 3.06 to 3.33 eV, a spread of 9% of r²SCAN's value.", "in r²SCAN": {"guest's nearest atoms' distances, Å": {"C": [2.21, 2.22, 2.23, 2.24, 2.26, 2.27]}, "guest's Bader charge, e": 1.18, "guest's Bader volume, Å³": 9.0, "guest's moment, μB": 3.31, "relaxation volume, Å³": -2.2, "those distances in the perfect crystal, Å": {"C": [2.24, 2.24, 2.24, 2.24, 2.24, 2.24]}, "guest's distance from the site, Å": 0.04, "largest move of a host atom, Å": 0.06, "strain energy of the fixed cell, eV": 0.0, "atoms around the guest (x y z from it, Å)": "C -2.21 0.00 0.02; C 0.03 0.00 -2.22; C 0.03 2.23 0.02; C 0.03 -2.24 0.02; C 0.03 0.00 2.26; C 2.27 0.00 0.02; Nb -2.18 2.22 0.01; Nb 0.02 2.23 -2.19; Nb -2.20 0.01 -2.21; Nb -2.20 -2.23 0.04; Nb -2.17 -0.02 2.26; Nb 0.05 2.21 2.23; Nb 0.05 -2.23 -2.21; Nb 2.24 2.21 0.04; Nb 2.27 -0.02 -2.18; Nb 2.24 0.01 2.22; Nb 0.02 -2.22 2.26; Nb 2.27 -2.22 0.01"}}, "on the C site": {"solution energy, eV": {"against pure C": {"r²SCAN": 3.97, "PBEsol": 3.27, "RPBE": 3.42, "optB86b-vdW": 3.28, "r²SCAN in VASP": 3.97}, "Nb-rich (where C vacancies cost nothing)": {"r²SCAN": 3.91, "optB86b-vdW": 3.15, "r²SCAN in VASP": 3.91}, "C-rich": {"r²SCAN": 3.97, "optB86b-vdW": 3.28, "r²SCAN in VASP": 3.97}}, "agreement": "r²SCAN, PBEsol, RPBE and optB86b-vdW put its value against pure C from 3.27 to 3.97 eV, a spread of 18% of r²SCAN's value.", "in r²SCAN": {"guest's nearest atoms' distances, Å": {"Nb": [2.33, 2.33, 2.33, 2.33, 2.33, 2.33]}, "guest's Bader charge, e": -1.14, "guest's Bader volume, Å³": 13.6, "guest's moment, μB": 0.0, "relaxation volume, Å³": 6.8, "those distances in the perfect crystal, Å": {"Nb": [2.24, 2.24, 2.24, 2.24, 2.24, 2.24]}, "guest's distance from the site, Å": 0.0, "largest move of a host atom, Å": 0.09, "strain energy of the fixed cell, eV": 0.03, "atoms around the guest (x y z from it, Å)": "Nb 0.00 -2.33 0.00; Nb 0.00 0.00 -2.33; Nb 2.33 0.00 0.00; Nb 0.00 0.00 2.33; Nb 0.00 2.33 0.00; Nb -2.33 0.00 0.00; C 0.00 2.26 -2.26; C 0.00 -2.26 2.26; C 2.26 -2.26 0.00; C 2.26 0.00 -2.26; C -2.26 0.00 2.26; C -2.26 2.26 0.00; C -2.26 -2.26 0.00; C 0.00 -2.26 -2.26; C 2.26 2.26 0.00; C -2.26 0.00 -2.26; C 0.00 2.26 2.26; C 2.26 0.00 2.26"}}, "added, as an interstitial": {"solution energy, eV": {"r²SCAN": 4.68, "PBEsol": 4.19, "RPBE": 4.25, "optB86b-vdW": 4.21}, "agreement": "r²SCAN, PBEsol, RPBE and optB86b-vdW put it from 4.19 to 4.68 eV, a spread of 10% of r²SCAN's value.", "in r²SCAN": {"form": "The guest lies off the sites, 1.93 Å from the nearest.", "guest's nearest atoms' distances, Å": {"C": [1.92, 1.92, 1.92, 1.94], "Nb": [2.28, 2.28, 2.28, 2.28]}, "guest's Bader charge, e": 0.29, "guest's Bader volume, Å³": 7.9, "guest's moment, μB": 0.67, "relaxation volume, Å³": 15.0, "atoms around the guest (x y z from it, Å)": "C 1.10 -1.12 1.10; C -1.12 1.10 1.10; C 1.10 1.10 -1.12; C -1.12 -1.12 -1.12; Nb 1.31 1.31 1.31; Nb -1.32 -1.32 1.31; Nb -1.32 1.31 -1.32; Nb 1.31 -1.32 -1.32", "strain energy of the fixed cell, eV": 0.15}}}, "compared": {"Nb-rich (where C vacancies cost nothing)": {"lowest of these sites": {"r²SCAN": "Nb site", "optB86b-vdW": "Nb site"}, "each route's highest saddle over the guest on its lowest site, eV": {"as an interstitial": {"r²SCAN": 4.9, "optB86b-vdW": 4.17}, "by Nb vacancies": {"r²SCAN": 7.43, "optB86b-vdW": 7.15}, "by C vacancies": {"r²SCAN": 4.24, "optB86b-vdW": 3.25}}, "lowest of these routes": {"r²SCAN": "by C vacancies", "optB86b-vdW": "by C vacancies"}}, "C-rich": {"lowest of these sites": {"r²SCAN": "Nb site", "optB86b-vdW": "Nb site"}, "each route's highest saddle over the guest on its lowest site, eV": {"as an interstitial": {"r²SCAN": 4.97, "optB86b-vdW": 4.3}, "by Nb vacancies": {"r²SCAN": 7.36, "optB86b-vdW": 7.03}, "by C vacancies": {"r²SCAN": 4.43, "optB86b-vdW": 3.62}}, "lowest of these routes": {"r²SCAN": "by C vacancies", "optB86b-vdW": "by C vacancies"}}}, "notes_on_the_results": {"doubts": ["In PBEsol and RPBE, unlike r²SCAN, this ideal crystal would gain by forming vacancies or its elements at any chemical potentials, so they have no values at the limits. In PBEsol that may come only from a slight distortion of the perfect supercell.", "The route as an interstitial has doubts, which its own record lists.", "The route by Nb vacancies has doubts, which its own record lists.", "The route by C vacancies has doubts, which its own record lists."]}, "run_times": ["r²SCAN relaxation of the perfect supercell, in our DFT code (128 atoms): 99 s on 16 vCPUs (AMD EPYC).", "r²SCAN single points at the full cutoff, on the fine mesh with a search for lower electronic states, and on the coarse mesh, in our DFT code (128 atoms): 698 s on 16 vCPUs (AMD EPYC).", "single points in PBEsol, RPBE, optB86b-vdW, in our DFT code (128 atoms): 147 s on 8 vCPUs (AMD EPYC).", "relaxations of a reference crystal or molecule in each functional, in our DFT code, 8 runs (1 to 8 atoms): 5 to 32 s each on 8 vCPUs (AMD EPYC, Intel Xeon).", "a search for single sites' forms with the learned potential PET-OMat-S 1.0, which only proposes structures, 2 runs (128 atoms): 63 to 103 s each on 4 vCPUs (AMD EPYC).", "r²SCAN relaxations of one site, in our DFT code, 2 runs (128 atoms): 453 to 732 s each on 8 vCPUs (AMD EPYC 9755).", "r²SCAN single points at the full cutoff, on the fine mesh with a search for lower electronic states, and on the coarse mesh, in our DFT code, 4 runs (128 to 129 atoms): 29 to 59 s each on one H100.", "single points in PBEsol, RPBE, optB86b-vdW, in our DFT code, 3 runs (128 to 129 atoms): 12 to 29 s each on one H100.", "a search for forms and paths with the learned potential PET-OMat-S 1.0, which only proposes structures (129 atoms): 675 s on 8 vCPUs (AMD EPYC).", "a stretch of the search for the lowest path, which is many r²SCAN relaxations and elastic bands, in our DFT code (129 atoms): 161 s on one H100."]}